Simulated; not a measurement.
{"property": "core-level binding energies and their shifts (XPS)", "surface": "bare Mo(110)", "species": "BuSH (butanethiol), after a reaction on the surface. It is split into C4H9S (bonded to the surface's Mo) and H (bonded to the surface's Mo). Within the adsorbate 1 S–H bond opened.", "structure_from": "r²SCAN+rVV10 in our DFT code relaxed it, after a search with a learned potential. That search was for the whole adsorbate and met this product on the way, so other products may lie lower, and the barrier to it wasn't calculated. In that functional it lies at -3.80 eV from the clean slab and the free adsorbate.", "series": ["Core levels of the products of the adsorption of H2S and the thiols, RSH, on bare Mo(110), changing the group R", "Core levels of the products of the adsorption of butyl compounds, BuX, on bare Mo(110), changing the head group X", "Core levels of the products of the adsorption of BuSH on the close-packed faces of bare metals, changing the metal", "Core levels of the products of the adsorption of BuSH on the metals, nitrides and oxides that meet in selective deposition, changing the surface"], "slab": "The slab was cut from the bulk crystal, with 4 atomic layers. The lowest 2 are held at the bulk's places. Here its cell has 64 Mo, 4 C, S and 10 H in all, on 1.12 nm², which makes 0.89 of the added species per nm².", "definition": "A binding energy is the energy that takes one electron out of that atom's core shell, with the other electrons relaxed and the nuclei held, as in the main line of an X-ray photoelectron spectrum (XPS). It counts from the Fermi level. For a shift from a gas, the clean face's work function is added. A shift is this line less the other, so that a positive one is a higher binding energy. Its initial-state part is the change in the depth of the shell's Kohn–Sham level without a hole, and its final-state part is the rest, which is negative where the hole is better screened. Satellites, multiplets and vibrations are left out.", "method": "Plane-wave PAW DFT in VASP 6.6.1, in r²SCAN, RPBE and PBEsol, all on that one structure, with a cutoff of 450 eV, real-space projectors, Gaussian smearing of 0.15 eV, a Γ-centred 3×3 mesh, and the Coulomb kernel cut off across the vacuum. The PAW files are Mo_sv, C, S_GW and H. Each energy is the difference of two self-consistent total energies, with and without the hole (ΔSCF). The hole is spherical and has no spin, and the rest of the core is frozen. The runs have no spin. The electron goes to the Fermi level. Our own classical correction, for a charge and its mirror image with the calculated dipole, takes out the repulsion of the hole's periodic images. Charges are Bader's, from critic2, and count the hole's own. They're only a rough guide to a shift, since a hole makes its atom's basin swell, and the border between two atoms of one element moves easily. So a species' gain of Bader electrons overstates what the hole draws from the slab, most of all where its atom is bonded to the surface. A bond here is a distance within about 0.4 Å of the sum of two covalent radii.", "scale": "The calculation gives only differences, so each functional is made to match one measured line of each element, which no shift depends on: S 2p3/2 at 170.2 eV in H2S gas (as given by Jolly, 1980); C 1s at 290.84 eV in CH4 gas (as given by Wang and Chong, 2025); Mo 3d5/2 at 227.9 eV from the Fermi level in molybdenum (as given by the X-Ray Data Booklet).", "known_errors": "Our lab check was on faces of metals, clean and with atoms or small molecules. r²SCAN missed 19 measured shifts of the substrate's own top atoms by 0.07 eV on average, or 20% of their mean size (RPBE by 0.06 eV and PBEsol by 0.06 eV), and by 0.1 at most, and had the right sign in 15 of the 15 of 0.2 eV or more. It missed 34 binding energies by 0.20 eV on average, or 0.05% (RPBE by 0.26 eV and PBEsol by 0.27 eV), and by 0.7 at most. In a change of those from one species or surface to another it missed by 0.29 eV, or 23% of the changes' mean size. That met our own marks. It had no case like this one, with such a species on this sort of substrate, so these values' errors may be larger. On the molecules by which we chose the PAW files, r²SCAN's shifts differed on average from those of all-electron PySCF, whose whole core relaxes, by 0.29 eV for S (6%; 6 molecules; 0.05 eV in the final-state part alone), 0.05 eV for C (1%; 10 molecules; 0.03 eV in the final-state part alone) and 0.17 eV for Mo (3%; 4 molecules; 0.04 eV in the final-state part alone). In tests on Al, Cu or Ru, a line moved by 0.02 eV on average and 0.07 at most with the holes twice as far apart, at the same coverage (6 holes, in PBEsol); by 0.01 eV on average and 0.02 at most with a finer k-mesh (6 holes, in PBEsol); by 0.04 eV on average and 0.14 at most with a cutoff of 600 eV and exact projectors (6 holes, in r²SCAN). At the top of a tall species the holes' distance moved one by 0.11 eV. No thicker slab of a metal was tested. No shift of a surface species from a free molecule was checked against measurements, and such a one also has the error of the face's vacuum level. The lines are for this coverage, and include the field of the species in the other cells. In three PBEsol tests outside metals, a quarter of the coverage moved a line by 0.14 to 0.37 eV, or 14 to 27% of the species' change to the vacuum level. A line also depends on its structure: bonds 0.02 Å shorter moved one molecule's Hf 4f by 0.22 eV.", "substrate": {"about": "Its own lines are of a hole in a supercell of 64 atoms of the bulk crystal, at the slab's calculated lattice. The scales' crystals have lattices of their own, so even a pure metal's line can differ a little from the one that sets its scale.", "binding_energy_eV": {"Mo 3d5/2": {"r²SCAN": 227.9, "RPBE": 227.9, "PBEsol": 227.9}}, "clean_face's_work_function_eV": {"r²SCAN": 4.63, "RPBE": 4.45, "PBEsol": 4.74}, "work_function_with_the_species_in_r²SCAN_eV": 3.88}, "lines": [{"line": "S 2p3/2", "atom": "S1", "which_is": "S in C4H9S, bonded to C, and to 3 Mo of the surface", "atoms_like_it_with_itself": 1, "bond_lengths_ang": {"C": [1.86], "surface Mo": [2.41, 2.42, 2.47]}, "height_over_the_clean_face's_outermost_heavy_atom_ang": 1.8, "binding_energy_eV": {"r²SCAN": 162.71, "RPBE": 162.75, "PBEsol": 162.82}, "shifts": [{"from": "free BuSH's S bonded to H and C", "eV": {"r²SCAN": -1.7, "RPBE": -1.82, "PBEsol": -1.53}, "initial-state_part_in_r²SCAN_eV": 1.88, "final-state_part_in_r²SCAN_eV": -3.58}], "in_r²SCAN": {"bader_charge_without_and_with_the_hole_e": [-0.68, -0.56], "species'_gain_of_bader_electrons_with_the_hole": 0.76, "correction_for_the_hole's_images_already_included_eV": 0.0}}, {"line": "C 1s", "atom": "C2", "which_is": "C in C4H9S, bonded to 2 H, C and S", "atoms_like_it_with_itself": 1, "bond_lengths_ang": {"H": [1.09, 1.09], "C": [1.52], "S": [1.86]}, "height_over_the_clean_face's_outermost_heavy_atom_ang": 3.6, "binding_energy_eV": {"r²SCAN": 284.82, "RPBE": 284.81, "PBEsol": 284.83}, "shifts": [{"from": "free BuSH's C bonded to 2 H, C and S", "eV": {"r²SCAN": -1.83, "RPBE": -1.96, "PBEsol": -1.76}, "initial-state_part_in_r²SCAN_eV": 1.05, "final-state_part_in_r²SCAN_eV": -2.88}], "in_r²SCAN": {"bader_charge_without_and_with_the_hole_e": [-0.09, -1.05], "species'_gain_of_bader_electrons_with_the_hole": 0.71, "correction_for_the_hole's_images_already_included_eV": -0.04}}, {"line": "C 1s", "atom": "C3", "which_is": "C in C4H9S, bonded to 2 H and 2 C", "atoms_like_it_with_itself": 1, "bond_lengths_ang": {"H": [1.1, 1.1], "C": [1.52, 1.52]}, "height_over_the_clean_face's_outermost_heavy_atom_ang": 3.9, "binding_energy_eV": {"r²SCAN": 284.86, "RPBE": 284.88, "PBEsol": 284.8}, "shifts": [{"from": "free BuSH's C bonded to 2 H and 2 C (the one at 290.70 eV in r²SCAN, 1.52 and 1.53 Å from its heavy neighbours)", "eV": {"r²SCAN": -1.21, "RPBE": -1.32, "PBEsol": -1.21}, "initial-state_part_in_r²SCAN_eV": 0.55, "final-state_part_in_r²SCAN_eV": -1.76}], "in_r²SCAN": {"bader_charge_without_and_with_the_hole_e": [0.06, -1.06], "species'_gain_of_bader_electrons_with_the_hole": 0.4, "correction_for_the_hole's_images_already_included_eV": -0.14}}, {"line": "C 1s", "atom": "C4", "which_is": "C in C4H9S, bonded to 2 H and 2 C", "atoms_like_it_with_itself": 1, "bond_lengths_ang": {"H": [1.1, 1.1], "C": [1.52, 1.52]}, "height_over_the_clean_face's_outermost_heavy_atom_ang": 3.9, "binding_energy_eV": {"r²SCAN": 285.04, "RPBE": 285.06, "PBEsol": 285.0}, "shifts": [{"from": "free BuSH's C bonded to 2 H and 2 C (the one at 290.65 eV in r²SCAN, 1.52 and 1.53 Å from its heavy neighbours)", "eV": {"r²SCAN": -0.97, "RPBE": -1.09, "PBEsol": -0.96}, "initial-state_part_in_r²SCAN_eV": 0.9, "final-state_part_in_r²SCAN_eV": -1.87}], "in_r²SCAN": {"bader_charge_without_and_with_the_hole_e": [0.06, -1.05], "species'_gain_of_bader_electrons_with_the_hole": 0.47, "correction_for_the_hole's_images_already_included_eV": -0.12}}, {"line": "C 1s", "atom": "C5", "which_is": "C in C4H9S, bonded to 3 H and C", "atoms_like_it_with_itself": 1, "bond_lengths_ang": {"H": [1.09, 1.09, 1.1], "C": [1.52]}, "height_over_the_clean_face's_outermost_heavy_atom_ang": 4.1, "doubt": "With a hole in every cell the work function is under 2 eV, so the species probably draws too many electrons. In one such test, putting the holes twice as far apart cut those by 30%, and the line by 0.11 eV.", "binding_energy_eV": {"r²SCAN": 284.79, "RPBE": 284.83, "PBEsol": 284.69}, "shifts": [{"from": "free BuSH's C bonded to 3 H and C", "eV": {"r²SCAN": -1.22, "RPBE": -1.33, "PBEsol": -1.24}, "initial-state_part_in_r²SCAN_eV": 0.51, "final-state_part_in_r²SCAN_eV": -1.73}], "in_r²SCAN": {"bader_charge_without_and_with_the_hole_e": [0.02, -1.1], "species'_gain_of_bader_electrons_with_the_hole": 0.35, "correction_for_the_hole's_images_already_included_eV": -0.16}}, {"line": "Mo 3d5/2", "atom": "Mo6", "which_is": "surface Mo bonded to H and 10 Mo, and to S of the species", "atoms_like_it_with_itself": 1, "bond_lengths_ang": {"H": [1.91], "Mo": "2.71 to 3.16", "species S": [2.47]}, "height_over_the_clean_face's_outermost_heavy_atom_ang": 0.1, "binding_energy_eV": {"r²SCAN": 227.82, "RPBE": 227.8, "PBEsol": 227.79}, "shifts": [{"from": "the substrate's own line", "eV": {"r²SCAN": -0.08, "RPBE": -0.1, "PBEsol": -0.1}, "initial-state_part_in_r²SCAN_eV": -0.01, "final-state_part_in_r²SCAN_eV": -0.07}], "in_r²SCAN": {"bader_charge_without_and_with_the_hole_e": [0.34, -0.12], "correction_for_the_hole's_images_already_included_eV": 0.0}}, {"line": "Mo 3d5/2", "atom": "Mo7", "which_is": "surface Mo bonded to H and 10 Mo", "atoms_like_it_with_itself": 2, "bond_lengths_ang": {"H": [2.05], "Mo": "2.67 to 3.14"}, "height_over_the_clean_face's_outermost_heavy_atom_ang": 0.0, "binding_energy_eV": {"r²SCAN": 227.75, "RPBE": 227.73, "PBEsol": 227.72}, "shifts": [{"from": "the substrate's own line", "eV": {"r²SCAN": -0.15, "RPBE": -0.17, "PBEsol": -0.17}, "initial-state_part_in_r²SCAN_eV": -0.01, "final-state_part_in_r²SCAN_eV": -0.14}], "in_r²SCAN": {"bader_charge_without_and_with_the_hole_e": [0.07, -0.36], "correction_for_the_hole's_images_already_included_eV": 0.0}}, {"line": "Mo 3d5/2", "atom": "Mo8", "which_is": "surface Mo bonded to 10 Mo, and to S of the species", "atoms_like_it_with_itself": 2, "bond_lengths_ang": {"Mo": "2.68 to 3.22", "species S": [2.41]}, "height_over_the_clean_face's_outermost_heavy_atom_ang": 0.0, "binding_energy_eV": {"r²SCAN": 227.72, "RPBE": 227.7, "PBEsol": 227.7}, "shifts": [{"from": "the substrate's own line", "eV": {"r²SCAN": -0.18, "RPBE": -0.19, "PBEsol": -0.19}, "initial-state_part_in_r²SCAN_eV": -0.06, "final-state_part_in_r²SCAN_eV": -0.12}], "in_r²SCAN": {"bader_charge_without_and_with_the_hole_e": [0.14, -0.31], "correction_for_the_hole's_images_already_included_eV": 0.0}}], "agreement_of_the_functionals": {"shifts_whose_sign_they_agree_on": 7, "shifts_whose_sign_they_disagree_on": 0, "other_shifts_within_0.1_eV_of_zero_in_one_or_more": 1, "their_mean_span": "0.11 eV, or 12% of the shifts' mean size"}, "clean_face's_top_atoms'_binding_energies_in_r²SCAN_eV": ["Mo bonded to 10 Mo, 0.0 Å deep: 227.71", "Mo bonded to 14 Mo, 2.1 Å deep: 228.03"], "structure": {"about": "In Å, with z along the outward normal. The atoms with lines are numbered, and the rest of the species and the slab's nearest atoms follow.", "cell_ang": [[10.891, 0.0, 0.0], [-3.63, 10.268, 0.0], [0.0, 0.0, 22.0]], "atoms": ["S1 0.00 0.00 0.00", "C2 -0.41 0.10 1.81", "C3 -1.21 -2.29 2.17", "C4 -1.58 -0.81 2.14", "C5 -2.43 -3.19 2.31", "Mo6 -1.48 1.05 -1.67", "Mo7 -4.18 1.04 -1.73", "Mo8 -0.56 -1.56 -1.75", "H -2.99 -2.96 3.22", "H -3.11 -3.05 1.46", "H -2.14 -4.24 2.34", "H -0.68 -2.55 1.25", "H -0.51 -2.46 3.00", "H -2.38 -0.64 1.40", "H -1.99 -0.50 3.11", "H 0.50 -0.18 2.34", "H -0.63 1.16 1.98", "H -2.76 1.96 -0.58", "Mo 1.30 1.07 -1.74", "Mo -3.27 2.32 -3.89", "Mo 0.35 -0.24 -3.90", "Mo -5.10 -0.24 -3.90", "Mo -1.47 -2.84 -3.93", "Mo 0.35 -4.10 -1.76", "Mo -2.36 -0.25 -3.89", "Mo -2.37 3.61 -1.73", "Mo -6.90 1.05 -1.76", "Mo -0.54 2.32 -3.89", "Mo -3.28 -1.53 -1.78", "Mo -5.12 3.63 -1.77", "Mo 2.21 -1.55 -1.72", "Mo 1.26 -2.80 -3.89", "Mo -6.00 2.33 -3.90", "Mo -2.37 -4.09 -1.76", "Mo -6.01 -1.50 -1.76", "Mo 0.36 3.62 -1.78"]}, "run_times": ["the ground state of a slab in VASP, in PBEsol and then RPBE and then r²SCAN (79 atoms): 2,487 s on 16 vCPUs (AMD EPYC).", "a core hole of a slab in VASP, in PBEsol and then RPBE and then r²SCAN, 8 runs (79 atoms): 1,938 to 3,580 s each on 16 vCPUs (AMD EPYC, Intel Xeon)."]}